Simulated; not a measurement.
{"series": "The size of N on a site of Si in metals", "what_changes": "the host", "about": "These values are gathered from the members' own records, and the series may have further members that aren't given here. A pair of members is compared in the methods that have both. The methods disagree on it if two put it in opposite orders, each by more than any stated margin, and it's otherwise too close to tell if one is within that margin. Signs are counted likewise. A percentage is null where the mean size is within the margin. Agreement between methods doesn't show that they're right.", "quantities": [{"quantity": "the relaxation volume, in Å³", "methods_and_checks": ["Plane-wave PAW DFT, from supercells' stresses, with each method on its own lattice. On about 4×4×4 k-points the main method (PBEsol, or RPBE in Fe, Co and Ni) missed 63 measured volumes of solutes and vacancies in elemental metals by just over 25% of their mean size on average, with every clear sign right, which narrowly fails a mark that was set beforehand. It was worst in iron and for both vacancies that were checked, whose contractions came out about twice the measured ones. No compound was checked. The series' departures from straight lines depend on the k-mesh, and are unsure."], "members": [{"member": "B20 CoSi", "PBEsol": 0.1, "r²SCAN": 2.0, "RPBE": 1.0}, {"member": "C11b MoSi2", "PBEsol": -2.7, "r²SCAN": -2.0, "RPBE": -2.1}, {"member": "C54 TiSi2", "PBEsol": -6.0, "r²SCAN": -5.1, "RPBE": -5.1}, {"member": "fluorite-type NiSi2", "PBEsol": -8.0, "r²SCAN": -7.4, "RPBE": -8.1}, {"member": "orthorhombic NiSi", "PBEsol": -4.5, "r²SCAN": -3.8, "RPBE": -3.6}], "agreement": {"margin": 0.7, "all methods": {"on_each_member's_sign": {"agree": 4, "disagree": 0, "too_close_to_tell": 1}, "on_each_pair's_order": {"agree": 10, "disagree": 0}}, "r²SCAN against PBEsol": {"on_each_member's_sign": {"agree": 4, "disagree": 0, "too_close_to_tell": 1}, "on_each_pair's_order": {"agree": 10, "disagree": 0}, "mean_difference": 0.96, "mean_absolute_difference_as_percent_of_the_mean_size": 22.5, "mean_absolute_difference_in_changes_between_members_as_percent_of_their_mean_size": 14.4}, "RPBE against PBEsol": {"on_each_member's_sign": {"agree": 4, "disagree": 0, "too_close_to_tell": 1}, "on_each_pair's_order": {"agree": 10, "disagree": 0}, "mean_difference": 0.64, "mean_absolute_difference_as_percent_of_the_mean_size": 16.0, "mean_absolute_difference_in_changes_between_members_as_percent_of_their_mean_size": 11.8}}}]}